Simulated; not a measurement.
{"formula": "Ti6RhC4", "space_group": "Cmcm", "property": "optical response and colour of a metal", "method": {"name": "r²SCAN", "program": "dft", "known_error": "In our tests on 21 metals, its reflectance near 633 nm missed the measured one by 4 percentage points in the median, but by 19 to 28 in copper, TiN and AuAl₂, and in an earlier test by 38 in VN."}, "notes": ["The spectrum is that of independent particles, without local fields or spin–orbit coupling. The free electrons' damping isn't calculated, but taken as 0.1 eV. The transitions between bands are smeared by 0.1 eV, and their lifetimes, which would smooth peaks and dips, are left out.", "A reflectance is a flat surface's at normal incidence, and the colour is that of its mirror reflection in daylight. They and ε are means over polarisations. The film is free-standing and has that mean ε, and the sunlight is AM1.5G. The sphere is far smaller than the wavelength, and a value for a range is a mean over photon energy.", "The lowest plasmon is taken as the first energy at which ε₁ rises through zero with an ε₂ under 2, or under 5 if that zero is sharp. The strongest peak of energy loss can lie far higher. Over 8 eV ε₁ often grazes zero, so the plasmon can be many eV wide, and another zero could have counted. Its energy hasn't been tested against measurement."], "structure": {"cell": {"a": 3.075, "b": 10.321, "c": 16.44}, "sites": [["Ti", "4a", 0, 0, 0], ["Ti", "4c", 0, 0.1533, 0.25], ["Ti", "8f", 0, 0.2758, 0.5772], ["Ti", "8f", 0, 0.4598, 0.1487], ["Rh", "4c", 0, 0.8389, 0.25], ["C", "8f", 0, 0.0915, 0.1218], ["C", "8f", 0, 0.3614, 0.0392]], "relaxed_in": "r²SCAN", "starting_structure": "a calculated one from the Alexandria database"}, "values": {"unscreened_plasma_energy_of_free_electrons_eV": 2.19, "least_unscreened_plasma_energy_over_polarisations_eV": 1.88, "polarisation_of_plasmon_and_onset": "along a", "lowest_plasmon_eV": 11.67, "interband_onset_eV": null, "reflectance_percent": {"450 nm": 48, "550 nm": 48, "633 nm": 47, "650 nm": 47}, "permittivity_at_633_nm": {"ε1": 5.7, "ε2": 17}, "interband_ε2": {"0.5 eV": 78, "0.75 eV": 52, "1 eV": 48, "1.25 eV": 31, "1.5 eV": 22, "2 eV": 18, "3 eV": 16, "5 eV": 11}, "colour_CIELAB": {"L*": 75, "a*": -1, "b*": 0, "C*": 1}, "sunlight_absorbed_by_an_opaque_piece_percent": 45, "daylight_through_a_10_nm_film_percent": 24, "width_of_hyperbolic_range_eV": 0.0, "absorption_of_a_small_sphere_in_water_um2_per_um3": {"400 to 700 nm": 13, "700 to 1350 nm": 5.3}, "mean_interband_ε2_from_800_to_2500_nm": 44}, "ground_state": {"method": "r²SCAN", "program": "dft", "energy_above_hull_meV_per_atom": 39, "magnetic_order": "none"}, "notes_on_the_results": {"notes": ["The free electrons' plasma energy is 2.19 eV (2.7 along a, 1.9 along b and 1.9 along c). The plasmon is given for light polarised along a, where the crystal conducts best. That polarisation's ε₁ first rises through zero at 0.26 eV, but with an ε₂ of 125 that is too damped to count as a plasmon. The lowest zero that is sharp, or has little loss, is the plasmon at 11.67 eV.", "For light polarised along a, the ε₂ of the transitions between bands is already over 1 at 0.3 eV, the lowest energy that is looked at, so no onset is given. A clear window, in which it stays under 1 just above the plasmon, is looked for only where the plasmon lies under 5 eV.", "At 633 nm, depending on the polarisation, it reflects 48% along a, 50% along b and 44% along c, a contrast of 6 points.", "The absorption of a small sphere of it in water has no strong, clear peak between 0.5 and 5 eV, but rises to 45 μm² per μm³ by 5 eV. The sphere's plasmon needs ε₁ near −3.5 and a small ε₂.", "From 0.57 eV to 1.81 eV, ε₁ is negative for one polarisation and positive for another, and that is the widest of several such stretches. But to count as hyperbolic it has to be larger in size than ε₂ in both, and no such range is 0.05 eV wide. Within that stretch it comes nearest at 1.05 eV, where ε is −22 + 58i along a, −4.2 + 36i along b and 15 + 38i along c."]}, "run_times": {"this_property": ["r²SCAN single point with independent-particle optics (22 atoms, 300 k-points, 260 bands, k·p interpolation between the k-points): 2.2 min on 16 vCPUs (Intel Xeon)."]}}